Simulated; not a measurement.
{"formula": "Cu2FeAsO6", "space_group": "P1", "property": "phonon spectrum", "method": {"name": "harmonic phonons by finite displacements in r²SCAN+U", "program": "The DFT code for the forces and phonopy 4.13 for the dynamical matrices, with our own scripts for the force constants, their interpolation and the sums", "known_error": "In our tests of r²SCAN on magnetic insulators, mostly with a U, the highest optical frequency at Γ, without any longitudinal shift, was typically 1% from the measured one and at worst 35% (17 crystals), and the entropy, which lacks the spins' part, up to 22% too low (4). Those tests had phonopy's usual interpolation, and not this one, which hasn't been tested against measurement. It's least sure for the softest sound waves, which it can make too stiff or too soft, and so for the displacements, above all in layers, chains or molecules."}, "notes": ["The force constants are from frozen waves at 8 distinct wavevectors, on a superlattice that is at least 9 Å across.", "The LO–TO splitting is from Born charges and ε∞ found by perturbation theory with PBEsol+U, on the crystal as relaxed in PBEsol+U, with a U of 7 eV on Cu and 3.5 eV on Fe, so the longitudinal modes and the highest frequency are less sure than the rest.", "The optical frequencies at Γ are without the shift of the longitudinal modes.", "On a superlattice under 10 Å across the displacements may be off by 5% or more, since it has few of the long waves on which they rest.", "The sums over the modes are given whether or not the crystal survives to each temperature, and leave out anharmonicity, thermal expansion and the spins' part.", "An instability between the calculated wavevectors could be missed, as could a weak one to a uniform strain.", "The Debye temperature is that of a Debye spectrum with the same mean frequency, and can lie far from the usual one, which rests on the sound waves.", "Wavevectors q are in the reciprocal axes of the conventional cell.", "The remaining notes are on the crystal's structure and ground state.", "r²SCAN binds monovalent Cu in oxides too weakly against divalent Cu and the metal, by about 0.1 eV for each Cu atom in our test against measurement. So it makes Cu₂O unstable against CuO and Cu, though the real one is stable.", "r²SCAN+U can choose the wrong magnetic order, or give one to a crystal that really has none."], "caution": "The crystal's structure or ground state is in some doubt; see the notes after the results.", "structure": {"cell": {"a": 4.975, "b": 5.032, "c": 5.251, "alpha": 65.07, "beta": 62.46, "gamma": 60.73}, "sites": [["Cu", "1a", 0, 0, 0], ["Cu", "1a", 0.4921, 0.4928, 0.5268], ["Fe", "1a", 0.2091, 0.2179, 0.3807], ["As", "1a", 0.6939, 0.7022, 0.91], ["O", "1a", 0.0596, 0.7973, 0.7101], ["O", "1a", 0.3337, 0.5888, 0.1964], ["O", "1a", 0.423, 0.0446, 0.7225], ["O", "1a", 0.5984, 0.9301, 0.1666], ["O", "1a", 0.7968, 0.4544, 0.6879], ["O", "1a", 0.906, 0.3305, 0.1799]], "relaxed_in": "r²SCAN+U (U = 2.5 eV on Fe)", "starting_structure": "a calculated one from the Alexandria database"}, "values": {"has_imaginary_modes": false, "highest_frequency_cm-1": 705, "optical_frequencies_at_gamma_cm-1": [150, 185, 193, 197, 211, 218, 245, 252, 267, 282, 310, 320, 335, 368, 379, 408, 422, 458, 465, 501, 511, 535, 547, 592, 630, 656, 699], "highest_longitudinal_frequency_at_gamma_cm-1": 705, "frequencies_at_zone_boundary_cm-1": {"q = (0, 0, 1/2)": [90, 102, 127, 142, 159, 165, 216, 225, 246, 255, 258, 271, 291, 322, 332, 350, 383, 402, 415, 435, 442, 462, 513, 524, 551, 571, 605, 628, 671, 689], "q = (1/2, 0, 0)": [98, 127, 129, 141, 164, 174, 209, 221, 233, 245, 266, 276, 283, 314, 324, 340, 360, 386, 407, 452, 460, 484, 507, 513, 539, 574, 610, 626, 681, 692], "q = (1/2, 1/2, 1/2)": [102, 124, 131, 145, 159, 175, 206, 220, 231, 245, 255, 272, 283, 301, 325, 370, 386, 390, 405, 413, 478, 482, 507, 524, 535, 564, 597, 626, 684, 694], "q = (0, 1/2, 0)": [106, 109, 127, 130, 159, 176, 212, 224, 242, 246, 260, 271, 281, 303, 337, 355, 377, 386, 423, 445, 465, 474, 493, 501, 536, 571, 600, 628, 689, 692], "q = (0, 1/2, 1/2)": [108, 128, 132, 151, 156, 177, 187, 200, 221, 248, 256, 274, 287, 312, 343, 363, 371, 387, 404, 461, 475, 492, 501, 515, 553, 571, 589, 623, 672, 692], "q = (1/2, 0, 1/2)": [115, 129, 135, 155, 163, 168, 177, 204, 223, 234, 244, 280, 299, 321, 334, 374, 380, 384, 408, 442, 471, 479, 500, 523, 556, 570, 601, 626, 662, 689], "q = (1/2, 1/2, 0)": [118, 126, 143, 151, 159, 172, 182, 192, 222, 240, 263, 274, 305, 313, 325, 344, 371, 380, 400, 440, 486, 494, 509, 523, 549, 584, 596, 641, 649, 690]}, "dispersion_cm-1": {"(ζ, 0, 0)": {"ζ = 0": [0, 0, 0, 150, 185, 195, 199, 214, 218, 247, 253, 272, 290, 312, 327, 335, 370, 380, 416, 441, 460, 482, 507, 532, 542, 592, 605, 642, 676, 701], "ζ = 1/4*": [63, 74, 138, 144, 166, 174, 196, 213, 230, 244, 253, 266, 297, 318, 330, 349, 366, 387, 397, 443, 467, 479, 500, 529, 537, 584, 608, 634, 678, 697], "ζ = 1/2": [98, 127, 129, 141, 164, 174, 209, 221, 233, 245, 266, 276, 283, 314, 324, 340, 360, 386, 407, 452, 460, 484, 507, 513, 539, 574, 610, 626, 681, 692]}, "(0, ζ, 0)": {"ζ = 0": [0, 0, 0, 150, 185, 195, 199, 213, 218, 252, 263, 267, 288, 312, 334, 337, 378, 408, 421, 429, 461, 467, 510, 534, 544, 576, 608, 630, 686, 699], "ζ = 1/4*": [59, 65, 125, 138, 168, 181, 194, 225, 233, 238, 259, 279, 285, 317, 338, 350, 378, 392, 419, 436, 459, 470, 502, 520, 541, 571, 606, 629, 686, 697], "ζ = 1/2": [106, 109, 127, 130, 159, 176, 212, 224, 242, 246, 260, 271, 281, 303, 337, 355, 377, 386, 423, 445, 465, 474, 493, 501, 536, 571, 600, 628, 689, 692]}, "(0, 0, ζ)": {"ζ = 0": [0, 0, 0, 151, 185, 195, 200, 212, 223, 250, 258, 273, 295, 312, 321, 346, 372, 402, 409, 423, 459, 495, 510, 522, 536, 557, 626, 640, 674, 701], "ζ = 1/4*": [54, 61, 121, 150, 164, 174, 197, 220, 229, 256, 262, 278, 295, 318, 324, 350, 380, 397, 413, 426, 449, 488, 513, 523, 537, 561, 617, 636, 672, 696], "ζ = 1/2": [90, 102, 127, 142, 159, 165, 216, 225, 246, 255, 258, 271, 291, 322, 332, 350, 383, 402, 415, 435, 442, 462, 513, 524, 551, 571, 605, 628, 671, 689]}}, "density_of_states": {"bin_width_cm-1": 40, "percent_of_modes": [0, 1, 4, 9, 8, 8, 9, 7, 6, 8, 5, 6, 7, 5, 5, 5, 3, 4]}, "mean_frequency_cm-1": 361, "mean_frequency_by_element_cm-1": {"Cu": 205, "Fe": 228, "As": 287, "O": 447}, "debye_temperature_of_the_mean_frequency_K": 692, "widest_gap_cm-1": 0, "zero_point_energy_meV_per_atom": 67.1, "vibrational_free_energy_meV_per_atom": {"50 K": 67, "100 K": 66, "200 K": 58, "298 K": 43, "600 K": -38, "1000 K": -202}, "vibrational_entropy_J_per_K_mol_atoms": {"50 K": 0.7, "100 K": 3.6, "200 K": 11.1, "298 K": 18.0, "600 K": 33.0, "1000 K": 45.1}, "isochoric_heat_capacity_J_per_K_mol_atoms": {"50 K": 2.0, "100 K": 7.0, "200 K": 14.9, "298 K": 19.1, "600 K": 23.2, "1000 K": 24.3}, "isochoric_specific_heat_at_298_K_J_per_g_K": 0.539, "mean_on_site_force_constant_N_per_m": {"Cu": 192, "Fe": 205, "As": 452, "O": 210}, "rms_displacement_along_one_axis_at_298_K_Å": {"Cu": 0.071, "Fe": 0.069, "As": 0.058, "O": 0.074}, "rms_displacement_along_one_axis_at_0_K_Å": {"Cu": 0.04, "Fe": 0.04, "As": 0.032, "O": 0.053}, "rms_displacement_by_axis_at_298_K_Å": {"Cu": {"a": 0.066, "b": 0.072, "c": 0.069}, "Fe": {"a": 0.068, "b": 0.072, "c": 0.067}, "As": {"a": 0.056, "b": 0.057, "c": 0.056}, "O": {"a": 0.071, "b": 0.074, "c": 0.074}}}, "ground_state": {"method": "r²SCAN+U", "program": "dft", "energy_above_hull_meV_per_atom": 99, "magnetic_order": "antiferromagnetic"}, "notes_on_the_results": {"notes": ["For the interpolation, each force constant, apart from the dipoles' part, which is summed by Ewald's method, is shared among its pair's periodic images, with weights that fall as the seventh power of their distance, and the shares are then adjusted to meet Born and Huang's conditions of rotational invariance and zero stress. That leaves the modes at the superlattice's own wavevectors as they were calculated.", "The zone's boundary is listed only where a wave doubles the cell. The softest mode there has 38% of its kinetic energy on Cu, 28% on As and 26% on O. Cu moves furthest.", "The spectrum has no gap wider than 6 cm⁻¹.", "The forces are those of its calculated antiferromagnetic order at 0 K.", "The dispersion's lines are in the reciprocal axes of the conventional cell, and run from Γ up to the wave that doubles the primitive cell. A point with * is interpolated, which is least sure for the lowest branches, and can make a real mode imaginary, or an imaginary one real. At ζ = 0 the longitudinal modes have their shift for that direction. On a superlattice under 10 Å across, a low mode with * can be off by half or more, as one was in our test of HfVGe.", "The remaining notes are on the crystal's structure and ground state.", "The crystal's relaxation began in space group R3 with 10 atoms in the primitive cell, and didn't keep that symmetry.", "Against the structure on which the magnetic orders were first compared, the lowest one's relaxation strains the crystal by up to 3.8% and shifts atoms by up to 0.11 Å.", "The crystal has moments on Cu, which has no U, and in our tests on such compounds the gap in r²SCAN+U was typically a third of HSE06's."]}, "run_times": {"this_property": ["r²SCAN+U single point, 280 runs (spin-polarised): from 32 s (20 atoms, 320 k-points) to 4.0 min (40 atoms, 160 k-points) on 16 vCPUs (AMD EPYC), summing to 8.1 h.", "PBEsol+U single point, 4 runs (20 atoms, spin-polarised): from 10 s (24 k-points, light settings) to 24 s (48 k-points) on 4 vCPUs (AMD EPYC), summing to 71 s.", "PBEsol+U single point (20 atoms, 200 k-points, spin-polarised): 45 s on 16 vCPUs (AMD EPYC).", "PBEsol+U search for the lowest filling of the orbitals, 2 runs (20 atoms, 18 k-points, spin-polarised, light settings): 14 to 52 s each on 4 vCPUs (AMD EPYC).", "PBEsol+U relaxation (20 atoms, 48 k-points, spin-polarised, 7 steps): 21 s on 16 vCPUs (AMD EPYC).", "PBEsol+U single point with band energies, 3 runs (20 atoms, 200 k-points, spin-polarised): from 30 s (bands at 15 k-points) to 61 s (bands at 190 k-points) on 16 vCPUs (AMD EPYC), summing to 2.2 min.", "PBEsol+U DFPT permittivity and Born charges with their ground state (20 atoms, 72 k-points, further k-points of its own for the field's response, spin-polarised): 83 s on 16 vCPUs (AMD EPYC).", "phonopy, phonon spectrum and thermal properties from given force constants (10 atoms): 5 s on 4 vCPUs (Intel Xeon).", "phonopy, phonon spectrum and thermal properties from given force constants (10 atoms): 49 s on 1 vCPU (Intel Xeon).", "phonopy, phonon density of states from given force constants (10 atoms): 21 s on 1 vCPU (Intel Xeon).", "phonopy, phonon dispersion from given force constants (10 atoms): 1 s on 1 vCPU (Intel Xeon).", "Together these used 131 vCPU-hours."]}}